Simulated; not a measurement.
{"formula": "La2TeO6", "space_group": "P2_12_12_1", "property": "lattice thermal conductivity", "of": {"temperature_K": 300}, "method": {"name": "the phonons' Boltzmann equation with three-phonon, four-phonon and isotope scattering, and wave-like tunnelling between branches, on forces from r²SCAN", "program": "The DFT code, phono3py 4.13 and FourPhonon 1.3, with our own scripts for the force constants", "known_error": "In our test of r²SCAN near 300 K on 44 crystals that are bonded in three dimensions, it lay typically 13% above single crystals' measured values and 50% above polycrystals', and one in ten was off by a factor of 2."}, "notes": ["The crystal is taken as perfectly ordered, and any mixing of its elements on one kind of site, as in a solid solution, would usually lower the conductivity, and greatly if their masses differ widely.", "The conductivity is a mean over directions, for the perfect lattice as it is at 0 K, whether or not that survives to this temperature.", "The force constants were fitted to the forces in 70 randomly displaced supercells, with Born charges found by perturbation theory with r²SCAN.", "The strongest bonds set the cubic forces' share, which says little of a loosely held atom.", "The carriers' medians are weighted by the heat that each mode carries, and that of the free path needn't be the product of the other two. These medians follow whichever modes still carry the heat, so more scattering can raise them.", "Branches are counted from the lowest at each wavevector.", "The phonons' mesh has 175 wavevectors, and a listed mode's share of the heat is that of all its equivalent wavevectors together. The modes nearest Γ also stand for the longer waves that the mesh misses, so their shares, and those of the lowest frequencies, depend on the mesh.", "Tunnelling between branches is in the conductivity, and is left out of the shares of the heat and of the medians.", "The grains' walls are taken to scatter every phonon. The values by axis within one grain have the bulk crystal's tunnelling.", "An element's sites are numbered in the order in which the structure lists them.", "Wavevectors q are in the reciprocal axes of the conventional cell.", "The values leave out spin–orbit coupling.", "The remaining notes are on the crystal's structure and ground state.", "The gap in r²SCAN is typically 20 to 30% too narrow, by our tests."], "caution": "The crystal's structure or ground state is in some doubt; see the notes after the results.", "values": {"conductivity_W_per_m_K": 3.0, "conductivity_by_axis_W_per_m_K": {"a": 3.0, "b": 3.0, "c": 2.8}, "isotopically_pure_conductivity_W_per_m_K": 3.0, "conductivity_in_100_nm_grains_W_per_m_K": 2.0, "conductivity_by_axis_within_one_100_nm_grain_W_per_m_K": {"a": 2.0, "b": 2.1, "c": 1.9}, "frequency_below_which_heat_is_carried_in_100_nm_grains_cm-1": {"50%": 52, "90%": 140}, "percent_of_heat_by_the_lowest_three_branches_in_100_nm_grains": 67, "lattice_thermal_diffusivity_mm2_per_s": 1.4, "isochoric_heat_capacity_MJ_per_m3_K": 2.15, "heat_carriers": {"median_free_path_nm": 44, "median_speed_km_per_s": 2.5, "median_lifetime_ps": 15, "percent_of_heat_capacity_that_carries_half_the_heat": 0.51}, "frequency_below_which_heat_is_carried_cm-1": {"50%": 45, "90%": 97}, "percent_of_heat_by_frequency_cm-1": {"0 to 40": 43, "40 to 60": 33, "60 to 80": 11, "80 to 100": 4, "100 to 120": 2, "120 to 140": 1, "140 to 160": 1, "160 to 180": 0, "180 to 200": 1, "over 200": 4}, "percent_of_heat_by_branch": {"1": 30, "2": 25, "3": 22, "4": 4, "5": 3, "6": 2, "7 to 108": 14}, "modes_that_carry_the_most_heat": [{"branch": 3, "at": "q = (1/7, 0, 0)", "equivalent_wavevectors": 2, "frequency_cm-1": 47, "speed_km_per_s": 5.2, "lifetime_ps": 21, "percent_of_heat": 4.0}, {"branch": 1, "at": "q = (1/7, 1/5, 1/5)", "equivalent_wavevectors": 8, "frequency_cm-1": 32, "speed_km_per_s": 2.4, "lifetime_ps": 32, "percent_of_heat": 3.5}, {"branch": 3, "at": "q = (0, 1/5, 0)", "equivalent_wavevectors": 2, "frequency_cm-1": 36, "speed_km_per_s": 5.0, "lifetime_ps": 25, "percent_of_heat": 3.4}, {"branch": 3, "at": "q = (0, 0, 1/5)", "equivalent_wavevectors": 2, "frequency_cm-1": 33, "speed_km_per_s": 5.0, "lifetime_ps": 27, "percent_of_heat": 3.3}, {"branch": 3, "at": "q = (0, 1/5, 1/5)", "equivalent_wavevectors": 4, "frequency_cm-1": 47, "speed_km_per_s": 4.6, "lifetime_ps": 15, "percent_of_heat": 3.0}, {"branch": 1, "at": "q = (0, 1/5, 1/5)", "equivalent_wavevectors": 4, "frequency_cm-1": 26, "speed_km_per_s": 2.8, "lifetime_ps": 39, "percent_of_heat": 2.8}, {"branch": 1, "at": "q = (1/7, 0, 1/5)", "equivalent_wavevectors": 4, "frequency_cm-1": 28, "speed_km_per_s": 2.5, "lifetime_ps": 39, "percent_of_heat": 2.7}, {"branch": 2, "at": "q = (1/7, 1/5, 0)", "equivalent_wavevectors": 4, "frequency_cm-1": 31, "speed_km_per_s": 2.7, "lifetime_ps": 34, "percent_of_heat": 2.7}], "heat_capacity_weighted_anharmonic_linewidth_percent_of_frequency": 1.8, "cubic_forces_at_classical_thermal_displacements_percent_of_harmonic": 14, "four_phonon_percent_of_heat_carrying_phonons_scattering": 4, "tunnelling_percent_of_conductivity": 10}, "structure": {"cell": {"a": 5.527, "b": 9.481, "c": 10.396}, "sites": [["La", "4a", 0.0266, 0.1049, 0.4555], ["La", "4a", 0.0283, 0.2179, 0.8588], ["Te", "4a", 0.0407, 0.496, 0.3603], ["O", "4a", 0.0671, 0.8535, 0.0202], ["O", "4a", 0.1678, 0.9462, 0.2788], ["O", "4a", 0.176, 0.6341, 0.2472], ["O", "4a", 0.2018, 0.6371, 0.8252], ["O", "4a", 0.2157, 0.1115, 0.064], ["O", "4a", 0.2469, 0.5843, 0.491]], "relaxed_in": "r²SCAN", "starting_structure": "a calculated one from the Materials Project"}, "ground_state": {"method": "r²SCAN", "program": "dft", "energy_above_hull_meV_per_atom": 0, "magnetic_order": "none"}, "notes_on_the_results": {"notes": ["The conductivity would be 4% higher without four-phonon scattering, and unchanged in the relaxation-time approximation.", "Our own correction for the longest sound waves, which phono3py's mesh samples poorly, gives 17% of the conductivity.", "Tunnelling isn't calculated again for the mean values without four-phonon scattering, with one isotope of each element and in grains, but is held at 0.29 W/(m K).", "By the fitted force constants, the lowest optical mode at Γ is 61 cm⁻¹, moving the atoms mostly along c, with 50% of its kinetic energy on La (34% on La1 and 15% on La2), 28% on Te and 22% on O; and the lowest mode of the waves that double the cell, at q = (0, 0, 1/2), is 41 cm⁻¹, moving the atoms mostly along b, with 58% of its kinetic energy on La (31% on La1 and 27% on La2), 24% on Te and 18% on O.", "A separate calculation of its harmonic spectrum, by frozen waves, found no imaginary mode at its own wavevectors.", "The remaining notes are on the crystal's structure and ground state.", "Learned potentials relaxed some other structures of this formula and put them higher, and DFT didn't calculate them, so one may still be lower."]}, "run_times": {"this_property": ["Drawing of randomly displaced supercells: 5 s on 4 vCPUs (AMD EPYC).", "r²SCAN single point, 74 runs: from 13 s (108 atoms, 3 k-points) to 93 s (180 atoms, 3 k-points) on 16 vCPUs (AMD EPYC), summing to 43 min.", "r²SCAN DFPT permittivity and Born charges with their ground state (36 atoms, 24 k-points, further k-points of its own for the field's response): 38 s on 16 vCPUs (AMD EPYC).", "phono3py and FourPhonon, phonon Boltzmann transport with three-phonon scattering and randomly sampled four-phonon processes, after a fit of force constants to given forces (36 atoms, 175 three-phonon q-points): 11 min on 16 vCPUs (AMD EPYC).", "Together these used 14 vCPU-hours."]}}